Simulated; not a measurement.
{"material": "amorphous Si₇₃H₂₇ at 2.288 g/cm³", "nominal_atomic_percent": {"H": 27.0, "Si": 73.0}, "how_its_cells_were_made": "Learned potentials (NEPs) cooled 6 melts of about 126 atoms (starting temperature 1700 to 2100 K) at 4.7 to 280 K/ps, at the stated density. Of several coolings of each, the amorphous one of lowest energy was annealed by the learned potential PET-MAD. The amorphous ones were 5 from NEP89 and 1 from the NEP fitted to PBEsol. VASP, in r²SCAN+rVV10 without spin, then relaxed each glass's atoms at 0 K. Springs hindered gas molecules from forming while it was hot. The density is an input. So fast a quench leaves far more dangling bonds than a real film has, and the composition may really crystallise or unmix.", "cell": "Number 6 of 6. One cell's values scatter about the glass's.", "atoms_in_the_cell": {"H": 34, "Si": 92}, "structure": {"method": "A learned potential's quench, last relaxed in r²SCAN+rVV10 by our DFT code.", "cubic_cell_side_angstrom": 12.386, "positions_angstrom": {"H": [[1.14, 0.98, 1.1], [8.38, 7.11, 4.19], [7.67, 11.8, 4.4], [4.69, 10.43, 7.31], [11.73, 8.94, 6.81], [9.5, 2.31, 8.06], [11.09, 7.29, 7.63], [9.11, 8.64, 10.87], [11.45, 8.86, 10.77], [12.09, 0.52, 8.02], [12.38, 8.4, 9.21], [7.08, 1.03, 8.1], [11.54, 5.25, 8.81], [5.0, 2.5, 4.57], [1.17, 8.75, 11.14], [7.11, 8.43, 11.34], [7.17, 0.04, 9.82], [1.16, 6.73, 0.96], [8.53, 7.36, 0.06], [11.46, 7.82, 1.95], [6.17, 6.7, 3.28], [8.3, 2.6, 10.05], [10.13, 9.24, 8.72], [2.94, 3.95, 11.16], [8.34, 1.47, 11.87], [8.24, 6.48, 10.28], [5.39, 8.41, 12.27], [2.87, 0.0, 12.21], [10.32, 9.01, 0.45], [9.59, 0.06, 7.67], [9.18, 4.79, 9.18], [1.54, 7.67, 5.62], [10.16, 7.03, 9.71], [8.78, 10.03, 6.92]], "Si": [[6.44, 4.01, 7.51], [6.03, 9.56, 2.62], [10.81, 2.43, 0.46], [7.43, 10.22, 11.81], [10.37, 12.32, 0.08], [9.97, 7.78, 8.46], [2.8, 4.41, 8.44], [1.74, 5.74, 10.06], [1.37, 11.66, 10.13], [3.17, 11.43, 8.63], [2.83, 9.66, 1.12], [0.8, 2.59, 6.53], [0.71, 6.78, 6.5], [9.25, 4.41, 0.45], [1.23, 10.07, 11.85], [5.41, 11.24, 11.53], [9.18, 5.58, 2.46], [9.55, 2.0, 9.51], [1.32, 1.38, 4.6], [1.03, 1.57, 10.2], [6.28, 5.16, 5.41], [11.86, 11.61, 8.76], [6.96, 7.23, 10.36], [4.55, 7.25, 7.48], [8.36, 11.6, 1.09], [2.95, 8.73, 8.25], [5.19, 9.31, 4.73], [11.44, 2.72, 10.54], [9.66, 0.56, 6.27], [11.84, 9.08, 2.66], [0.55, 3.47, 0.98], [2.08, 2.89, 11.75], [8.21, 4.48, 4.27], [8.52, 4.95, 7.86], [2.65, 4.61, 4.29], [9.24, 7.7, 5.27], [12.19, 10.35, 6.84], [4.83, 7.05, 5.16], [1.74, 4.72, 6.39], [2.21, 2.18, 8.3], [11.38, 5.55, 3.2], [4.84, 0.47, 3.03], [9.98, 9.57, 4.1], [1.82, 8.72, 3.1], [2.95, 10.07, 4.65], [4.91, 5.24, 8.66], [0.06, 5.74, 1.15], [8.37, 9.71, 2.43], [1.73, 2.99, 2.95], [8.01, 11.19, 9.8], [2.13, 10.34, 6.79], [10.92, 11.35, 5.17], [3.99, 8.58, 11.77], [0.98, 12.15, 1.94], [4.03, 6.07, 1.48], [9.83, 4.5, 6.03], [8.12, 7.16, 7.26], [5.51, 5.51, 10.89], [4.56, 9.78, 9.78], [7.55, 10.25, 7.74], [10.36, 8.25, 11.55], [3.63, 1.28, 12.19], [2.65, 12.1, 3.6], [1.09, 7.52, 8.73], [5.24, 4.12, 1.79], [3.83, 2.26, 1.87], [8.22, 7.5, 1.51], [6.41, 8.32, 8.37], [10.96, 2.53, 6.0], [5.91, 1.88, 8.47], [6.95, 0.97, 1.95], [4.05, 0.95, 7.5], [10.29, 1.86, 2.75], [10.77, 5.98, 11.91], [11.68, 3.3, 3.86], [8.13, 2.25, 3.53], [5.94, 7.34, 1.91], [11.85, 0.34, 3.6], [5.79, 10.78, 6.36], [6.87, 4.2, 0.02], [3.44, 6.35, 11.62], [5.43, 1.09, 10.73], [7.62, 0.71, 5.19], [4.88, 3.93, 4.1], [11.97, 4.94, 10.21], [11.12, 6.35, 5.36], [4.67, 11.03, 1.42], [10.05, 12.16, 10.11], [11.92, 10.69, 0.9], [5.28, 0.48, 5.47], [3.04, 6.72, 3.51], [6.95, 1.9, 12.22]]}}, "density": {"method": "It's an input.", "g_per_cm3": 2.29}, "pressure": {"method": "The static pressure at that density, in r²SCAN+rVV10 by our DFT code.", "known_error": "It was within 1.5 GPa of VASP's in 19 films. It depends on the quench, and isn't a prediction of a deposited film's stress.", "gpa": 4.5}, "thermal_conductivity": {"method": "Calculated by the harmonic theory of Allen and Feldman, in r²SCAN+rVV10 without spin, by our plane-wave PAW DFT code. That relaxed the cell's atoms again at its volume, to 0.003 eV/Å, and found its force constants by perturbation theory, at 500 eV and the k-point (¼, ¼, ¼). They were interpolated to 4×4×4 wavevectors. The long-ranged forces of the Born charges are left out in this cell, where the filled and empty levels at that k-point, which may be a defect's, lie within 0.5 eV, and the levels there are smeared by 0.05 eV. A mode's diffusivity sums its couplings to the others by the heat flux, and we gave that sum's delta function a Gaussian's standard deviation of 1.1 meV, which is four spacings of the lower half of the modes. The modes have Bose–Einstein statistics, and the structure is frozen at every temperature. Anharmonicity, the long free paths of sound waves, any electrons' heat and a film's interfaces are left out.", "known_error": "It failed its check, and can read far too low. For 17 films of silicon nitride, silicon and carbon at room temperature, it gave a median 0.7 of the measured value, and 0.4 to 1.0 for eight in ten. It told them apart no better than one constant does. Hydrogenated silicon came out at a third of the measured value, and a bulk diamond-like carbon at under a tenth. Three carbon films read 0.8 to 1.5 at room temperature, and 0.4 to 0.9 at 100 K.", "cautions": ["Some of these results are doubtful; see the notes after them."], "at_300_k_w_per_m_k": 0.61, "along_x_y_and_z_at_300_k_w_per_m_k": [0.602, 0.591, 0.636], "by_temperature_w_per_m_k": {"100 K": 0.38, "150 K": 0.485, "200 K": 0.547, "250 K": 0.585, "300 K": 0.61, "400 K": 0.638, "500 K": 0.652, "600 K": 0.66}, "notes_on_the_results": {"cautions": ["In this cell, halving or doubling the Gaussian changes the value at 100 K by 12%."]}}, "run_times": ["r²SCAN+rVV10 relaxation, perturbation theory and Allen–Feldman sums in our DFT code (126 atoms): 2,337 s on 16 vCPUs (AMD EPYC)."]}